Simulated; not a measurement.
{"formula": "AgHg3As2Cl3", "space_group": "C2/c", "property": "relaxed structure and formation energy", "method": {"name": "r²SCAN+rVV10", "program": "dft"}, "notes": ["A learned potential took the relaxation's first steps, and DFT finished it. No distortion of lower symmetry was looked for, except any that an order of spins or orbitals brings, so the crystal may be unstable against one.", "The values with spin–orbit coupling rest on a further run, with no atom moved. All the others leave it out.", "The hull is built from a list of measured and predicted phases of these elements, in the same method. Most of those were relaxed by a learned potential and then loosely by DFT, which in a few left the potential's cell as it was.", "In our tests the cohesive energies of 22 transition metals missed by 0.4 eV per atom on average, and a compound carries its elements' errors in proportion.", "A label such as Ag1 counts that element's sites, in the structure's order.", "Our list of phases has no other structure of this formula, so none was compared.", "r²SCAN+rVV10 puts Cu's and Ag's filled d levels too high, so such a compound's gap is typically 1 to 2 eV too narrow, and can close."], "values": {"formation_energy_eV_per_atom": -0.51, "energy_above_hull_meV_per_atom": 0, "cohesive_energy_eV_per_atom": 2.23, "band_gap_eV": 1.44, "gap_is_direct": false, "least_direct_gap_eV": 1.49, "density_g_per_cm3": 6.95, "volume_Å3_per_atom": 25.64, "magnetic_order": "none", "formation_energy_with_spin_orbit_eV_per_atom": -0.513, "band_gap_with_spin_orbit_eV": 1.41, "least_direct_gap_with_spin_orbit_eV": 1.46, "dimensions_of_bonding": 3, "is_polar": false, "nearest_neighbours_Å": {"As–As": 2.37, "Ag–Cl": 2.48, "Hg–As": 2.49}, "neighbours": {"Ag1": "4 Cl (2 at 2.51 and 2 at 2.77 Å) [AgCl₄, with angles of 87, 105, 107 and 135°]", "Ag2": "4 Cl (2 at 2.48, 1 at 2.79 and 1 at 2.81 Å, the nearest two 154° apart) [AgCl₄, with angles of 94, 98, 102 and 154°]", "Hg1, Hg2, Hg4 and Hg6": "2 As at 2.49 to 2.50 Å (178 to 180° apart) and 4 Cl at 3.07 to 3.29 Å", "Hg3 and Hg5": "2 As at 2.50 to 2.51 Å (152 to 157° apart) and 2 Cl at 2.84 to 2.87 Å [HgAs₂Cl₂, with angles of 82 to 157°; more Cl from 3.33 Å]", "As1, As2 and As3": "1 As at 2.37 to 2.38 Å and 3 Hg at 2.49 to 2.51 Å", "Cl1": "2 Ag at 2.79 Å (180° apart) and 4 Hg (2 at 3.07 and 2 at 3.10 Å)", "Cl2": "1 Ag at 2.51 Å and 4 Hg (2 at 3.12, 1 at 3.20 and 1 at 3.23 Å)", "Cl3": "2 Ag at 2.77 and 2.81 Å and 3 Hg (1 at 2.86, 1 at 3.14 and 1 at 3.19 Å)", "Cl4": "1 Ag at 2.48 Å and 3 Hg (1 at 2.87, 1 at 3.17 and 1 at 3.19 Å)", "Cl5": "1 Ag at 2.48 Å and 2 Hg at 2.84 and 3.14 Å"}, "shortest_distances_of_other_pairs_Å": {"Ag–Hg": 3.89}, "lowest_mixture_of_other_formulas": [{"formula": "Hg2AsCl2", "space_group": "C2/m", "share_of_atoms": 0.694, "formation_energy_eV_per_atom": -0.599, "structure_is_from": "the Materials Project"}, {"formula": "Hg2As3Cl", "space_group": "C2/c", "share_of_atoms": 0.167, "formation_energy_eV_per_atom": -0.282, "structure_is_by_analogy": true}, {"formula": "Ag", "share_of_atoms": 0.083}, {"formula": "AgCl", "space_group": "Fm-3m", "share_of_atoms": 0.056, "formation_energy_eV_per_atom": -0.673, "structure_is_from": "the Materials Project"}], "energy_above_that_mixture_meV_per_atom": -10}, "measured": ["Measured at an unlisted temperature: a = 24.379 Å, b = 9.185 Å, c = 14.690 Å and β = 123.82° (Oleneva et al., European Journal of Inorganic Chemistry, 2004; COD 4027817). The relaxed volume is 1.3% larger. In the measured cell, the relaxed fractional coordinates put every atom within 0.16 Å of its measured place.", "Measured: volume 25.30 Å³/atom (diffraction)."], "structure": {"cell": {"a": 24.514, "b": 9.201, "c": 14.791, "beta": 123.91}, "sites": [["Ag", "4e", 0, 0.1407, 0.25], ["Ag", "8f", 0.17, 0.7193, 0.2739], ["Hg", "4a", 0, 0, 0], ["Hg", "4b", 0, 0.5, 0], ["Hg", "4e", 0, 0.689, 0.25], ["Hg", "8f", 0.1662, 0.0008, 0.5011], ["Hg", "8f", 0.1661, 0.209, 0.2488], ["Hg", "8f", 0.1692, 0.5016, 0.0046], ["As", "8f", 0.0673, 0.3643, 0.9501], ["As", "8f", 0.1001, 0.1431, 0.051], ["As", "8f", 0.2307, 0.1424, 0.4467], ["Cl", "4c", 0.25, 0.25, 0], ["Cl", "8f", 0.0624, 0.2444, 0.4391], ["Cl", "8f", 0.0769, 0.0782, 0.7486], ["Cl", "8f", 0.1131, 0.4861, 0.2515], ["Cl", "8f", 0.2366, 0.1116, 0.742]], "relaxed_in": "r²SCAN+rVV10", "before_relaxation": {"source": "a measured one from the Crystallography Open Database", "space_group": "C2/c", "cell": {"a": 24.379, "b": 9.185, "c": 14.69, "beta": 123.82}, "sites": [["Ag", "4e", 0, 0.1573, 0.25], ["Ag", "8f", 0.168, 0.7197, 0.2717], ["Hg", "4a", 0, 0, 0], ["Hg", "4b", 0, 0.5, 0], ["Hg", "4e", 0, 0.6933, 0.25], ["Hg", "8f", 0.1657, 0.0009, 0.4995], ["Hg", "8f", 0.1676, 0.2071, 0.249], ["Hg", "8f", 0.1686, 0.5, 0.0023], ["As", "8f", 0.0671, 0.3633, 0.9497], ["As", "8f", 0.1001, 0.142, 0.0509], ["As", "8f", 0.2313, 0.1416, 0.447], ["Cl", "4c", 0.25, 0.25, 0], ["Cl", "8f", 0.0633, 0.2455, 0.4422], ["Cl", "8f", 0.076, 0.076, 0.7482], ["Cl", "8f", 0.1127, 0.4823, 0.2506], ["Cl", "8f", 0.2369, 0.1119, 0.7419]]}}, "notes_on_the_results": {"notes": ["Through its 4 Cl, Ag1 shares edges with 5 Hg, and corners with 2 Ag (Ag–Cl–Ag 172°) and 4 Hg. Through its 4 Cl, Ag2 shares edges with 3 Hg, and corners with 2 Ag (Ag–Cl–Ag 172 to 180°) and 7 Hg. Through its 2 As and 2 to 4 Cl, each Hg shares edges with 0 to 2 Ag and 0 to 2 Hg, and corners with 1 to 4 Ag and 8 to 10 Hg (Hg–As/Cl–Hg 92 to 180°).", "The formation energy is relative to fcc Ag, solid Hg, grey As and Cl₂ molecules.", "The relaxed crystal is itself among the listed phases, one from the Materials Project, and the Materials Project or the COD lists a sample in its space group.", "No moments survive from a start with parallel spins.", "The band gap is indirect, from the zone-boundary point k = (1, 0, 0) to a point near k = (0, 0.44, 0). The least direct gap lies at a point near k = (0, 0.44, 0). Here k is in the reciprocal axes of the conventional cell."], "on_the_method": {"known_error": "On compounds with a large volume per atom in our tests, it missed measured formation enthalpies by 0.06 eV per atom and volumes by 1.7% on average. Its competing phases and elements may have used any of our builds. Put on one zero, their energies agreed within 0.13 meV per atom in nine of ten, but about one magnetic run in fifty ended in another state."}}, "run_times": {"relaxation_and_ground_state": ["The learned potential PET-MAD, first guess at the structure, which DFT may not use (54 atoms): 15 s on 4 vCPUs (AMD EPYC).", "r²SCAN+rVV10 single point, 2 runs (54 atoms): 20 s (9 k-points) and 62 s (12 k-points, spin-polarised) on 16 vCPUs (Intel Xeon).", "r²SCAN+rVV10 relaxation, 2 runs (54 atoms): 70 s (36 k-points, 2 steps) and 84 s (12 k-points, 8 steps) on 16 vCPUs (Intel Xeon).", "r²SCAN+rVV10 single point with band energies, 2 runs (54 atoms, 12 k-points): 2.1 min (bands at 50 k-points) and 2.6 min (bands at 40 k-points) on 16 vCPUs (Intel Xeon).", "r²SCAN+rVV10+SOC single point with band energies (54 atoms, 9 k-points, bands at 13 k-points): 4.1 min on 16 vCPUs (Intel Xeon).", "Together these used 3.4 vCPU-hours."]}}